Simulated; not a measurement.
{"formula": "BPO4", "space_group": "I-4", "property": "point defect", "of": {"defect": "interstitial Li"}, "method": {"name": "r²SCAN supercell at one k-point, searched from several starting structures in PBEsol, corrected for its size, and set against HSE06's band edges", "program": "VASP 6.6.1, with our DFT code for the band edges and the permittivity, and pydefect 0.10.1 for the correction", "known_error": "This sort of defect wasn't checked systematically, but donors' levels deeper than 0.1 eV were 0.4 eV from measured ones on average, and anion vacancies' 0.6 eV; formation energies were 0.5 eV off for Schottky and Frenkel pairs, nearly all in halides, and a like calculation of neutral oxygen vacancies was 0.8 eV off."}, "notes": ["Charges from +1 to −1 were calculated, in a supercell of 78 atoms whose images lie 9.7 Å apart. There, at one mean-value k-point, away from Γ, VASP relaxed seven defect structures with PBEsol, and then, with r²SCAN, the best at each charge that the defect held. A relaxation stops, often at its first step in the second functional, once it is predicted to gain under 4 meV more in the first or 8 meV in the second, and that gain is counted. One that runs out of steps may have up to 50 meV left. The size correction (after Kumagai and Oba) uses a static permittivity of 4.6 to 5.1 by axis.", "Only its likeliest places were calculated, so a lower one may have been missed. Only the nearest neighbours are listed, so longer bonds may be left out. HSE06 often makes so wide a gap too narrow, by a few tenths of an eV or, in the widest, by over 2 eV, so levels may lie further from one edge or both than is given, and one just inside the true gap may be missed. The edges' error also passes into the formation energies of charged states, and of those with a shallow or localised carrier.", "The remaining notes are on the crystal's structure and ground state.", "The gap in r²SCAN is typically 20 to 30% too narrow, by our tests."], "caution": "Some of these results are doubtful; see the notes after them.", "structure": {"cell": {"a": 4.351, "c": 6.66}, "sites": [["B", "2a", 0, 0, 0], ["P", "2c", 0, 0.5, 0.25], ["O", "8g", 0.1387, 0.2414, 0.1231]], "relaxed_in": "r²SCAN", "starting_structure": "a measured one from the Crystallography Open Database"}, "values": {"host_band_gap_eV": 9.52, "stable_charges": [1], "further_charges_may_be_stable": true, "transition_levels": [], "formation_energy_with_fermi_level_at_valence_band_top_eV": {"+1": -3.94}, "formation_energy_with_fermi_level_in_mid_gap_eV": 0.82, "growth_for_these_energies": {"favours_the_defect": "most", "chemical_potentials_from_elements_at_0_K_eV": {"Li": -2.38}, "in_equilibrium_with": ["elemental P", "solid Li₃B₇O₁₂ from the Materials Project", "solid Li₃PO₄ from the Materials Project"]}}, "ground_state": {"method": "r²SCAN", "program": "our DFT code", "energy_above_hull_meV_per_atom": 0, "magnetic_order": "none"}, "notes_on_the_results": {"notes": ["Aligned by the mean electrostatic potential, HSE06's valence-band top lies 0.91 eV below r²SCAN's, and its conduction-band bottom 0.36 eV above r²SCAN's, whose gap is 8.25 eV with the supercell's settings. Unless it is said below, a deep level stays put while those edges move, so its depth changes by that edge's shift.", "At a charge of +1, it has 4 O at 2.03 Å. At a charge of −1, it has 4 O at 1.83 to 2.09 Å, and 2 O atoms have moved 0.7 Å off their sites.", "From its element at 0 K, whatever else that would form, it costs 2.38 eV less.", "The following capture's numbers are only for information, and aren't settled, since the energy of one of its two charges isn't. At a charge of −1 the defect can capture a hole from the valence-band top, which frees 6.90 eV. The atoms then move, by 2.4 amu^½ Å in mass-weighted distance, and give 1.91 eV to phonons, so the emission peaks at 4.99 eV. Of that relaxation, 0.33 eV is the correction for the cell's size, mostly for the ions' polarisation beyond it. The motion and its forces are only those within the cell. By the forces that set off that motion, the phonons' mean energy is 89 meV, and so the Huang–Rhys factor is 21. That makes the band 0.97 eV wide at half its height in the cold, and 1.00 eV at 300 K. The two states' parabolas cross 3.3 eV up, which is the classical barrier to capture without light. Any error in HSE06's gap passes into these energies. This capture is at the level (0/−1), 6.90 eV above the valence-band top and 2.62 eV below the conduction-band bottom. That isn't among the levels above, since the state at a charge of 0 misses being stable by 0.34 eV where it comes nearest. In that state, with one unpaired electron and 91% of the atoms' spin on one P and two O, it has 5 O at 1.97 to 2.38 Å.", "At a charge of −1 the defect has more electrons than its kind usually holds. The extra electrons may be trapped on the host's atoms beside it, and no run shows whether they would be lower if trapped far away.", "At a charge of −1, but for the move of the conduction-band bottom to HSE06's, electrons are bound hardly more deeply than in the perfect crystal, if at all, and may lie on the host. So that charge isn't counted. Whether a charge more negative than +1 is stable isn't known, since that turns on an energy that this method can't give.", "These numbers aren't settled, and are only for information. With the Fermi level at the valence-band top, the formation energy came out at 3.64 eV at a charge of 0 and 10.54 eV at −1. Counted from the valence-band top, the runs put the level (+1/−1) at 7.24 eV.", "O₂ is taken as no richer than at 1000 K and 1 bar, and all else is at 0 K. With the Fermi level less than 3.94 eV above the valence-band top its energy is below zero, so it would form until it had pushed the Fermi level back."]}, "run_times": {"this_property": ["Our DFT code, r²SCAN single point (6 atoms, 144 k-points): 3 s on 4 vCPUs (AMD EPYC).", "Our DFT code, HSE06 single point with band energies (6 atoms, 75 k-points, bands at 4 k-points): 16 s on 16 vCPUs (AMD EPYC).", "Our DFT code, r²SCAN single point with band energies (6 atoms, 7×7×7 k-mesh, bands at 4 k-points): 8 s on 4 vCPUs (AMD EPYC).", "Our DFT code, r²SCAN DFPT Γ-point phonons, permittivity and Born charges with their ground state (6 atoms, 144 k-points, further k-points of its own for the field's response): 12 s on 4 vCPUs (AMD EPYC).", "pydefect, finite-size charge corrections, 8 runs: 2 s each on 4 vCPUs (AMD EPYC), summing to 16 s.", "Its runs, timed or not, include those on the perfect crystal, and any on an element, but not those behind its hull of competing phases."]}}